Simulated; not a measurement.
{"formula": "MgPb2As2", "space_group": "Cmc2_1", "property": "spin–orbit splittings at the band edges", "method": {"name": "r²SCAN with spin–orbit coupling", "program": "dft", "known_error": "In our tests on 11 semiconductors with no atom heavier than tellurium, r²SCAN's split-off energies were typically 5% under the measured ones (in Carrier and Wei, arXiv:cond-mat/0403409), while its gaps are usually too narrow, and its spin splittings have had only one test against measurement (Sakano et al., arXiv:1205.3005)."}, "notes": ["The bands, and so the gap, were made self-consistent with spin–orbit coupling, with no atom moved.", "The remaining notes are on the crystal's structure and ground state.", "Without spin–orbit coupling, the gap in r²SCAN+rVV10 of a compound of Pb, Bi or Po can be far wider than the real one, as it is in PbTe and Bi₂Te₃.", "With spin–orbit coupling a gap in r²SCAN+rVV10 is usually too narrow, so it needn't be nearer the real one than the gap without."], "caution": "The crystal's structure or ground state is in some doubt; see the notes after the results.", "structure": {"cell": {"a": 4.261, "b": 14.997, "c": 8.491}, "sites": [["Mg", "4a", 0, 0.097, 0], ["Pb", "4a", 0, 0.3224, 0.1834], ["Pb", "4a", 0, 0.4125, 0.8258], ["As", "4a", 0, 0.0255, 0.719], ["As", "4a", 0, 0.2988, 0.5485]], "relaxed_in": "r²SCAN+rVV10", "starting_structure": "a calculated one from the Open Quantum Materials Database"}, "values": {"r²SCAN_gap_without_the_coupling_eV": 0.25, "r²SCAN_gap_with_the_coupling_eV": 0.0}, "ground_state": {"method": "r²SCAN+rVV10", "program": "dft", "energy_above_hull_meV_per_atom": 55, "magnetic_order": "none"}, "notes_on_the_results": {"notes": ["With the coupling any gap is under 0.05 eV in this functional, so there are no band edges to tell of.", "The remaining notes are on the crystal's structure and ground state.", "The crystal's relaxation moved far from the starting structure.", "Spin–orbit coupling takes the ground state's density of states at the Fermi level from 0.00 to 0.03 per eV per atom."]}, "run_times": {"this_property": ["r²SCAN single point, 2 runs (10 atoms): 18 s (40 k-points) and 34 s (144 k-points) on 4 vCPUs (Intel Xeon).", "r²SCAN single point with band energies (10 atoms, 96 k-points, bands at 99 k-points): 22 s on 16 vCPUs (Intel Xeon).", "r²SCAN single point with band energies, 2 runs (10 atoms, 96 k-points): 34 s (bands at 18 k-points) and 46 s (bands at 54 k-points) on 4 vCPUs (Intel Xeon).", "r²SCAN+SOC single point with band energies (10 atoms, 60 k-points, with a search for the band edges over many further k-points): 1.8 min on 16 vCPUs (Intel Xeon).", "Together these used 44 vCPU-minutes."]}}